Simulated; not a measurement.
{"formula": "YMgZn17", "space_group": "R3m", "property": "relaxed structure and formation energy", "method": {"name": "r²SCAN", "program": "dft", "known_error": "On alloys and other crystals with few anions or none in our tests, it missed measured formation enthalpies by 0.05 eV per atom and volumes by 1.5% on average. Its competing phases and elements may have used any of our builds. Put on one zero, their energies agreed within 0.13 meV per atom in nine of ten, but about one magnetic run in fifty ended in another state."}, "notes": ["The hull is built from a list of measured and predicted phases of these elements, in the same method. Most of those were relaxed by a learned potential and then loosely by DFT, which in a few left the potential's cell as it was.", "In our tests the cohesive energies of 22 transition metals missed by 0.4 eV per atom on average, and a compound carries its elements' errors in proportion.", "The states at the Fermi level are averaged over about 0.1 eV.", "A label such as Zn1 counts that element's sites, in the structure's order.", "The formation energy is relative to hcp Y (ferromagnetic in r²SCAN, unlike the real metal; the moments lower that metal by about 40 meV per Y atom), hcp Mg and hcp Zn.", "Our list of phases has no other structure of this formula, so none was compared."], "structure": {"cell": {"a": 8.815, "c": 13.008}, "sites": [["Y", "3a", 0, 0, -0.0001], ["Mg", "3a", 0, 0, 0.297], ["Zn", "3a", 0, 0, 0.5591], ["Zn", "3a", 0, 0, 0.7611], ["Zn", "9b", 0.1641, 0.8359, 0.1486], ["Zn", "9b", 0.1699, 0.8301, 0.5001], ["Zn", "9b", 0.1704, 0.8296, 0.8414], ["Zn", "18c", 0.0345, 0.3628, 0.33]], "relaxed_in": "r²SCAN", "before_relaxation": {"source": "a calculated one from the Alexandria database", "space_group": "R3m", "cell": {"a": 8.952, "c": 13.207}, "sites": [["Y", "3a", 0, 0, 0], ["Mg", "3a", 0, 0, 0.2973], ["Zn", "3a", 0, 0, 0.5548], ["Zn", "3a", 0, 0, 0.7605], ["Zn", "9b", 0.1643, 0.8357, 0.148], ["Zn", "9b", 0.1706, 0.8294, 0.5013], ["Zn", "9b", 0.172, 0.828, 0.842], ["Zn", "18c", 0.0333, 0.3609, 0.3305]]}}, "values": {"formation_energy_eV_per_atom": -0.153, "energy_above_hull_meV_per_atom": 22, "cohesive_energy_eV_per_atom": 1.78, "band_gap_eV": 0.0, "states_at_fermi_level_per_eV_per_atom": 0.22, "unenhanced_sommerfeld_coefficient_mJ_per_K2_per_mol_of_atoms": 0.52, "density_g_per_cm3": 6.97, "volume_Å3_per_atom": 15.36, "magnetic_order": "none", "dimensions_of_bonding": 3, "is_polar": true, "nearest_neighbours_Å": {"Zn–Zn": 2.52, "Mg–Zn": 2.95, "Y–Zn": 3.11}, "neighbours": {"Y": "19 Zn at 3.11 to 3.37 Å", "Mg": "16 Zn at 2.95 to 3.53 Å", "Zn1": "13 Zn at 2.63 to 2.98 Å and 1 Mg at 3.41 Å", "Zn2": "13 Zn at 2.63 to 2.94 Å and 1 Y at 3.11 Å", "Zn3": "9 Zn at 2.52 to 2.77 Å, 2 Mg at 3.16 and 3.53 Å and 1 Y at 3.17 Å", "Zn4": "10 Zn at 2.54 to 2.71 Å and 1 Y at 3.30 Å", "Zn5": "9 Zn at 2.52 to 2.80 Å, 1 Mg at 2.95 Å and 2 Y at 3.32 and 3.37 Å [icosahedron]", "Zn6": "10 Zn at 2.54 to 2.98 Å, 1 Mg at 3.09 Å and 1 Y at 3.12 Å"}, "shortest_distances_of_other_pairs_Å": {"Y–Mg": 3.86}, "lowest_mixture_of_other_formulas": [{"formula": "YZn11", "space_group": "I4_1/amd", "share_of_atoms": 0.632, "formation_energy_eV_per_atom": -0.232, "structure_is_by_analogy": true}, {"formula": "Mg2Zn11", "space_group": "Pm-3", "share_of_atoms": 0.342, "formation_energy_eV_per_atom": -0.084, "structure_is_from": "the Materials Project"}, {"formula": "Zn", "share_of_atoms": 0.026}], "energy_above_that_mixture_meV_per_atom": 22}, "notes_on_the_results": {"notes": ["DFT reaches this structure both by itself and after a learned potential has taken the relaxation's first steps. No distortion of lower symmetry was looked for, except any that an order of spins or orbitals brings, so the crystal may be unstable against one.", "No lower state came from starting with parallel spins."]}, "run_times": {"relaxation_and_ground_state": ["The learned potential PET-MAD, first guess at the structure, which DFT may not use (19 atoms): 15 s on 4 vCPUs (AMD EPYC).", "r²SCAN single point, 3 runs (19 atoms): from 20 s (112 k-points, light settings) to 26 s (32 k-points, spin-polarised) on 4 vCPUs (AMD EPYC), summing to 69 s.", "r²SCAN single point, 3 runs (19 atoms): from 13 s (112 k-points, spin-polarised, light settings) to 17 s (400 k-points) on 16 vCPUs (AMD EPYC), summing to 44 s.", "r²SCAN relaxation, 3 runs (19 atoms): from 13 s (50 k-points, 5 steps) to 28 s (400 k-points, 4 steps) on 16 vCPUs (AMD EPYC), summing to 63 s.", "r²SCAN single point with band energies (19 atoms, 175 k-points, bands at 98 k-points): 28 s on 16 vCPUs (AMD EPYC).", "Together these used 42 vCPU-minutes."]}}